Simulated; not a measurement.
{"formula": "Ca3In3Ga8", "space_group": "Immm", "property": "Bader charges", "method": {"name": "r²SCAN, with Bader's analysis of the density", "program": "our DFT code", "known_error": "In our tests on over 100 crystals, our DFT code's and VASP's mean charges of an element differed by 0.01 e in the median, and by about 0.3 e at most, in perchlorates, where our DFT code's match a calculation with all the electrons."}, "notes": ["Sites are numbered by element in the order of the structure's list, and are given only where an element's atoms differ by 0.05 e or more.", "A Bader charge is not an oxidation state: in a salt it's usually smaller, and in an alloy it also counts how the atoms share the space.", "Our own script averages the atoms' charges, and gives any maximum of the density on a bond between two like atoms of a non-metal or metalloid to those atoms.", "Electrons between the atoms, as in an electride, count as an atom's unless the density has a maximum there."], "values": {"mean_charges_e": {"Ca": 1.37, "In": -0.21, "Ga": -0.44}, "charges_of_unlike_sites_e": {"Ga1": -0.39, "Ga2": -0.49}, "mean_basin_volumes_Å3": {"Ca": 14.9, "In": 26.3, "Ga": 22.4}}, "structure": {"cell": {"a": 4.323, "b": 10.157, "c": 13.78}, "sites": [["Ca", "2a", 0, 0, 0], ["Ca", "4i", 0, 0, 0.3112], ["In", "2d", 0.5, 0, 0.5], ["In", "4h", 0, 0.2198, 0.5], ["Ga", "8l", 0, 0.2683, 0.1589], ["Ga", "8l", 0, 0.3765, 0.3346]], "relaxed_in": "r²SCAN", "starting_structure": "a calculated one from the Alexandria database"}, "ground_state": {"method": "r²SCAN", "program": "our DFT code", "energy_above_hull_meV_per_atom": 42, "magnetic_order": "none"}, "run_times": {"this_property": ["Our DFT code, r²SCAN single point with Bader charges (14 atoms, 288 k-points): 12 s on 16 vCPUs (AMD EPYC)."]}}